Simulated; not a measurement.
{"formula": "TlTaCl6", "space_group": "C2/c", "property": "Bader charges", "method": {"name": "r²SCAN+rVV10, with Bader's analysis of the density", "program": "our DFT code", "known_error": "In our tests on over 100 crystals, our DFT code's and VASP's mean charges of an element differed by 0.01 e in the median, and by about 0.3 e at most, in perchlorates, where our DFT code's match a calculation with all the electrons."}, "notes": ["A Bader charge is not an oxidation state: in a salt it's usually smaller, and in an alloy it also counts how the atoms share the space.", "Our own script averages the atoms' charges, and gives any maximum of the density on a bond between two like atoms of a non-metal or metalloid to those atoms.", "The values leave out spin–orbit coupling.", "The remaining notes are on the crystal's structure and ground state.", "The gap of a halide in r²SCAN+rVV10 is typically 25 to 35% too narrow, by our tests."], "values": {"mean_charges_e": {"Tl": 0.83, "Ta": 2.61, "Cl": -0.57}, "mean_basin_volumes_Å3": {"Tl": 30.5, "Ta": 10.7, "Cl": 27.6}}, "structure": {"cell": {"a": 11.708, "b": 6.103, "c": 11.786, "beta": 101.19}, "sites": [["Tl", "4e", 0, 0.0849, 0.25], ["Ta", "4c", 0.25, 0.25, 0], ["Cl", "8f", 0.0768, 0.4017, 0.8936], ["Cl", "8f", 0.1454, 0.0654, 0.5332], ["Cl", "8f", 0.2121, 0.4091, 0.171]], "relaxed_in": "r²SCAN+rVV10", "starting_structure": "a calculated one from the Materials Project"}, "ground_state": {"method": "r²SCAN+rVV10", "program": "our DFT code", "energy_above_hull_meV_per_atom": 0, "magnetic_order": "none"}, "run_times": {"this_property": ["Our DFT code, r²SCAN+rVV10 single point with Bader charges (16 atoms, 98 k-points): 8 s on 16 vCPUs (AMD EPYC)."]}}